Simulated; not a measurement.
{"formula": "MoSi2O6", "space_group": "C2/c", "property": "a calculation that gave no result", "of": {"calculation": "magnetocrystalline anisotropy", "settings": {"functional": "r2SCAN", "self-consistent": false}}, "method": {"name": "magnetocrystalline anisotropy, for the crystal as relaxed in r²SCAN+U (U = 2.7 eV on Mo)", "program": "dft"}, "notes": ["The remaining notes are on the crystal's structure and ground state.", "The gap in r²SCAN+U may be too narrow, but a U on Mo or W can also open a gap in a crystal that is really a metal.", "r²SCAN+U can choose the wrong magnetic order, or give one to a crystal that really has none."], "caution": "The crystal's structure or ground state is in some doubt; see the notes after the results.", "structure": {"cell": {"a": 9.721, "b": 9.066, "c": 5.367, "beta": 110.74}, "sites": [["Mo", "4e", 0, 0.107, 0.25], ["Si", "8f", 0.1939, 0.4188, 0.2473], ["O", "8f", 0.1233, 0.0643, 0.6337], ["O", "8f", 0.1399, 0.2508, 0.2092], ["O", "8f", 0.1386, 0.498, 0.4642]], "relaxed_in": "r²SCAN+U (U = 2.7 eV on Mo)", "starting_structure": "a calculated one from the Alexandria database"}, "ground_state": {"method": "r²SCAN+U", "program": "dft", "energy_above_hull_meV_per_atom": 85, "magnetic_order": "ferromagnetic", "kind_of_order_is_decided_in_this_method": false}, "notes_on_the_results": {"notes": ["The anisotropy is not settled, since second variation couldn't be solved, and self-consistent runs alone aren't made for an order of so low a symmetry. The finest k-mesh has 75 points, with a smearing of 0.05 eV.", "The remaining notes are on the crystal's structure and ground state.", "Started from a learned potential's guess instead, DFT relaxes the crystal into another form, with space group C2/c and 11.98 Å³ per atom, which is 5 meV per atom lower.", "Another structure of this formula, one from the Materials Project in space group C2/c too but with its atoms arranged differently, lies 5 meV per atom below the crystal.", "A U works against bonds between atoms of Mo or W, and favours moments in their place: in our tests with r²SCAN, it removed the pairs of MoO₂'s measured structure, and took the real La₂Mo₂O₇ from 9 to 67 meV per atom above the hull. Here such atoms have moments and lie near enough to bond, so those moments, the structure and any gap may be false, and the crystal may seem more stable than it is."]}, "run_times": {"this_calculation": ["r²SCAN single point with force-theorem magnetic anisotropy, stopped by an error (18 atoms, 45 k-points, spin-polarised): 17 s on 16 vCPUs (AMD EPYC).", "r²SCAN single point (18 atoms, 45 k-points, spin-polarised): 24 s on 4 vCPUs (AMD EPYC).", "r²SCAN single point (18 atoms, 75 k-points, spin-polarised): 10 s on 16 vCPUs (AMD EPYC).", "pymatgen, Ewald sums of magnetic dipoles: 1 s on 4 vCPUs (AMD EPYC).", "Together these used 8.9 vCPU-minutes."]}}